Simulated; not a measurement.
{"formula": "CsAgCl4", "space_group": "C2/c", "property": "orbital make-up of the electronic states", "method": {"name": "r²SCAN+rVV10, with Löwdin's projections of the states", "program": "our DFT code", "known_error": "In our tests on 61 crystals, our DFT code and VASP agreed within 0.05 eV on a centre and 1 point on a share nine times in ten, but another choice of orbitals often changes a share by 10 to 60% of itself, and typically moves a centre by 0.1 eV, or by 0.3 for an early metal's d and 0.7 for a metal's p."}, "notes": ["Our DFT code projects the states on free atoms' orbitals, made orthogonal by Löwdin's method, and our own script averages over energy, so counts and shares are approximate.", "A shell's centre is the mean energy of the middle 80% of its filled states, over all its element's atoms, and its marks are the means around their 10% and 90% points. Its count includes its share of the bonds, so a formally empty shell has one too.", "Energies are from the valence-band top, and states are counted down to −12 eV, or −17 for Cs 5p and Cl 3p. A shell may have gaps between its marks, so its centre is a mean and needn't be a level. Weight in a distant band can pull a mark far out, and the centre too.", "The shares of the highest filled and the lowest empty state are means over any states that are degenerate with them. Those within 0.3 eV can differ, since a flatter band nearby can outweigh that state.", "The rest of the states lies in shells that aren't named, such as most elements' outer s, or in no orbital, as between the atoms. Most metals' empty p shells aren't projected on, so their neighbours' counts and shares take in part of that weight.", "The empty d shell of Cs isn't projected on, so the other atoms' shares take in part of that weight.", "These states are calculated without spin–orbit coupling, which would split Cs 5p.", "The remaining notes are on the crystal's structure and ground state.", "The gap of a halide in r²SCAN+rVV10 is typically 25 to 35% too narrow, by our tests."], "caution": "The crystal's structure or ground state is in some doubt; see the notes after the results.", "structure": {"cell": {"a": 14.212, "b": 6.265, "c": 8.147, "beta": 104.8}, "sites": [["Cs", "4e", 0, 0.1506, 0.25], ["Ag", "4c", 0.25, 0.25, 0], ["Cl", "8f", 0.0893, 0.358, 0.9219], ["Cl", "8f", 0.2044, 0.0525, 0.6265]], "relaxed_in": "r²SCAN+rVV10", "starting_structure": "a calculated one, made by putting other elements into a structure from the Materials Project or the Crystallography Open Database and relaxing it with the learned potential PET-OMat"}, "values": {"filled_shells": {"Cs 5p": {"electrons_per_atom": 6.0, "centre_eV": -5.76, "lower_mark_eV": -5.9, "upper_mark_eV": -5.1}, "Ag 4d": {"electrons_per_atom": 9.2, "centre_eV": -3.79, "lower_mark_eV": -4.9, "upper_mark_eV": -1.4}, "Cl 3p": {"electrons_per_atom": 5.5, "centre_eV": -1.22, "lower_mark_eV": -3.7, "upper_mark_eV": -0.2}}, "shares_within_0.3_eV_of_the_valence_band_top_percent": {"Cl 3p": 94, "Ag 4d": 5, "the rest": 1}, "shares_within_0.3_eV_of_the_conduction_band_bottom_percent": {"Cl 3p": 71, "Ag 4d": 26, "the rest": 3}, "shares_of_the_highest_filled_state_percent": {"Cl 3p": 94, "Ag 4d": 5, "the rest": 1}, "shares_of_the_lowest_empty_state_percent": {"Cl 3p": 69, "Ag 4d": 27, "the rest": 3}}, "ground_state": {"method": "r²SCAN+rVV10", "program": "our DFT code", "energy_above_hull_meV_per_atom": 55, "magnetic_order": "none"}, "notes_on_the_results": {"notes": ["The highest energy at which Cs 5p holds most of the states is −5.56 eV, and the next band begins 0.40 eV above that.", "The remaining notes are on the crystal's structure and ground state.", "The crystal's relaxation moved far from the starting structure."]}, "run_times": {"this_property": ["Our DFT code, r²SCAN+rVV10 single point with density of states (12 atoms, 100 k-points, 700-point k-mesh for the density of states): 55 s on 16 vCPUs (Intel Xeon)."]}}